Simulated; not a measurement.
{"formula": "Bi3InSe6", "space_group": "R3m", "property": "point defect", "of": {"defect": "Bi vacancy", "site": ["Bi", "3a", 0, 0, 0]}, "method": {"name": "HSE06 supercell at one k-point, with the atoms held where r²SCAN+rVV10 left them after a search in PBEsol, and corrected for its size", "program": "VASP 6.6.1, with our DFT code for the band gap and the permittivities, our DFT code for the step to the valence-band top, and pydefect 0.10.1 for the correction", "known_error": "This sort of defect wasn't checked systematically, but donors' levels deeper than 0.1 eV were 0.3 eV from measured ones on average, and anion vacancies' 0.5 eV. Any check of this hybrid's levels against measurement, here or in the notes, used r²SCAN's step from the supercell's highest filled level to the valence-band top. None was repeated with the hybrid's own step, which is used here. That step is calculated in our DFT code, and is taken to be the same in VASP."}, "notes": ["Charges from +1 to −3 were calculated, in a supercell of 70 atoms whose images lie 10.8 Å apart. There, at one mean-value k-point, away from Γ, VASP relaxed 35 defect structures with PBEsol, and then, with r²SCAN+rVV10, the best at each charge that the defect held. A relaxation stops, often at its first step in the second functional, once it is predicted to gain under 4 meV more in the first or 8 meV in the second, and that gain is counted. One that runs out of steps may have up to 50 meV left. The size correction (after Kumagai and Oba) uses a static permittivity taken as 14 to 70 by axis. In our DFT code's perturbation theory with r²SCAN a polar vibration is too near zero in frequency to fix the permittivity, and that vibration is taken as real and very soft. Of three sites it is on the one that is lowest at a charge of −3, by 0.10 and 0.20 eV in PBEsol. Its other charges were started only there, and on another site its levels may differ.", "At a charge of −1 or above, the vacancy's holes can bond the anions around it in many ways. So further starting structures brought those anions together, or moved one towards the empty site. The most promising new structures, if any, were also relaxed in r²SCAN+rVV10, and count where it finds them clearly lower. A still lower one isn't ruled out.", "Only the nearest neighbours are listed, so longer bonds may be left out.", "The remaining notes are on the crystal's structure and ground state.", "The ground state's two gaps alone don't show whether spin–orbit coupling has inverted the bands.", "Without spin–orbit coupling, the gap in r²SCAN+rVV10 of a compound of Pb, Bi or Po can be far wider than the real one, as it is in PbTe and Bi₂Te₃.", "With spin–orbit coupling a gap in r²SCAN+rVV10 is usually too narrow, unless the bands are inverted, so it needn't be nearer the real one than the gap without."], "values": {"host_band_gap_eV": 0.97, "stable_charges": [1, -3], "transition_levels": [{"charges": "+1/-3", "above_valence_band_eV": null, "below_conduction_band_eV": null}]}, "structure": {"cell": {"a": 4.096, "c": 58.049}, "sites": [["Bi", "3a", 0, 0, 0], ["Bi", "3a", 0, 0, 0.1028], ["Bi", "3a", 0, 0, 0.5035], ["In", "3a", 0, 0, 0.6023], ["Se", "3a", 0, 0, 0.1972], ["Se", "3a", 0, 0, 0.2994], ["Se", "3a", 0, 0, 0.4089], ["Se", "3a", 0, 0, 0.6936], ["Se", "3a", 0, 0, 0.803], ["Se", "3a", 0, 0, 0.9136]], "relaxed_in": "r²SCAN+rVV10", "starting_structure": "a calculated one from the Materials Project"}, "ground_state": {"method": "r²SCAN+rVV10", "program": "our DFT code", "energy_above_hull_meV_per_atom": 4, "magnetic_order": "none"}, "notes_on_the_results": {"notes": ["VASP then ran HSE06 on five of the defect's structures and on the perfect cell, with the atoms held. Those are the states that were stable in r²SCAN or might become so, and the hybrid hasn't tested any other charge. The valence-band top is the perfect cell's highest level, moved by HSE06's own step from its k-point to the true top, and the gap of 1.0 eV is HSE06's by our DFT code. These values leave out spin–orbit coupling, which narrows the ground state's gap by 0.60 eV. The step from the perfect cell's highest filled level to the valence-band top is 0.31 eV, by two HSE06 runs in our DFT code on r²SCAN+rVV10's structures: the perfect supercell at its one k-point, and the crystal's own cell on a k-mesh. Having only one k-point shifts that level, usually downwards through the exact exchange, and counting the step from it cancels that error.", "A hybrid can put a charge's structures and spins in another order than r²SCAN+rVV10 does, and tends to favour bonds between anions. So any other one that r²SCAN+rVV10 had relaxed was to be repeated too, if by r²SCAN+rVV10's differences of energy it would come within 0.2 eV of being stable in HSE06, or within 0.8 eV where it has more such bonds than r²SCAN+rVV10's choice. That added two runs, at a charge of +1, but none of them changes the stable states.", "As the Fermi level rises through the gap, the defect's charge goes from +1 to −3.", "At a charge of −3, its 6 nearest Se (at first 2.84 to 3.08 Å away) move about 0.05 Å outwards. At a charge of +1, one Se atom nearby moves 2.6 Å, into the empty site, and then has 2 Se at 2.40 Å.", "At one or more charges, the potentials at the distant atoms, on which the correction for the supercell's size is aligned, disagree among themselves. So that correction is unusually uncertain there, and the values that it's likeliest to spoil aren't given."]}, "run_times": {"this_property": ["Our DFT code, r²SCAN single point, 2 runs (10 atoms): 11 s (49 k-points) and 14 s (169 k-points) on 4 vCPUs (Intel Xeon).", "Our DFT code, r²SCAN single point with band energies, 3 runs (10 atoms): from 11 s (49 k-points, bands at 3 k-points) to 18 s (49 k-points, bands at 28 k-points) on 4 vCPUs (AMD EPYC), summing to 42 s.", "Our DFT code, HSE06 single point with band energies (10 atoms, 64 k-points, bands at 4 k-points): 2.0 min on 16 vCPUs (AMD EPYC).", "Our DFT code, r²SCAN DFPT Γ-point phonons, permittivity and Born charges with their ground state (10 atoms, 100 k-points, 675-point k-mesh for the density and further k-points of its own for the field's response): 2.9 min on 16 vCPUs (AMD EPYC).", "pydefect, finite-size charge corrections, 52 runs: 2 to 9 s each on 4 vCPUs, summing to 3.1 min.", "Our DFT code, HSE06 single point of the perfect supercell for the step to the valence-band top (70 atoms, 1 k-point): 77 s on 16 vCPUs (Intel Xeon).", "Our DFT code, HSE06 single point with band edges for the step to the valence-band top (10 atoms, 98 k-points): 58 s on 16 vCPUs (Intel Xeon).", "Its runs, timed or not, include those on the perfect crystal, and the semilocal search for the defect's structures."]}}